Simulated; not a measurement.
{"step": "HI* + O* → OH* + I*", "face": "Mo₅Si₃(110)", "about": "Part of a network of reactions for the thermal atomic layer deposition of Mo5Si3 on itself. The slab was cut from the crystal at rev-vdW-DF2's lattice (a = 9.661, c = 4.905 Å), and is 6.8 Å thick, with its lowest 39% of atoms held and Si outermost. In rev-vdW-DF2 it had the lowest surface energy of 18 endings of 3 low-index faces that aren't polar, each in its smallest cell, at chemical potentials midway between those of the film's equilibria with its two neighbouring solids. In rev-vdW-DF2's tests of this slab with Cl, CO and an adatom, a finer k-mesh than the energies' moved an energy of adsorption by up to 0.01 eV (0.7%), a wider cell (where the site was the same) by 0.010 eV (0.5%), and more held layers by 0.11 eV (5.8%), where the percentages are of those energies' mean size.", "method": "Plane-wave PAW DFT in our DFT code. rev-vdW-DF2 made the structures and vibrations, from starts that learned potentials proposed, and r²SCAN+rVV10, optB88-vdW and RPBE are single points on those structures. optB88-vdW is close kin to rev-vdW-DF2, so their agreement shows little, and RPBE has no dispersion, so it binds large fragments too weakly. A star marks what is adsorbed. Each fragment is alone in its cell on a clean face, where a film that grows is crowded and rough. Energies are electronic, with no zero-point energy unless they say so. The slab is Mo30Si24, with its lowest 21 atoms held, in a cell of 1.01 nm² by 22.5 Å, with a dipole correction. Its k-mesh is 2×2 shifted for structures and 3×3 for energies, which are extrapolated from a Gaussian smearing of 0.2 eV. Each energy had a search for lower electronic states. rev-vdW-DF2's also tested for a magnet, and the other methods have spin only where it found one. Wavenumbers are with the slab held still, so by the reduced mass the stretch of a bond to one of its atoms is too low, by up to about half where that atom is much the lighter. Reactants and products are each at their lowest found, and apart, from runs that aren't among those timed here. Atoms count as bonded within 1.22 times the sum of their covalent radii plus 0.1 Å, and hollows of different stacking aren't told apart.", "search": "The learned potential PET-MAD began 18 scans and 40 guesses with the bonds half made, and refined the lowest, which it also tried at 24 other places. Another learned potential climbed from 32 copies of the lowest tops. DFT tried 2 of the lowest paths, and a lower one may exist. Moves between sites and conformers are taken to be faster than the step. One calculator jumped between all these structures, which is the likely cause of any warning on its trajectory's energy.", "known_errors": ["Against 15 barriers of small molecules on Ru, Rh, Ir and NiAl, derived from measurements (three are those of functionals that match molecular beams, one of them RPBE), the mean absolute error was 0.41 eV (46% of the mean size) in rev-vdW-DF2, 0.50 (55%) in r²SCAN+rVV10, 0.35 (39%) in optB88-vdW and 0.16 (18%) in RPBE. On average rev-vdW-DF2 put the 7 from the gas 0.56 eV (77%) too low, the 5 splittings on the surface 0.29 eV (31%) too low and the 3 recombinations 0.28 eV (22%) too high. In rev-vdW-DF2, 29 differences between them of over 0.2 eV (0.87 on average) were 58% off, and 86% had the right sign. So rev-vdW-DF2 missed our pass mark (0.2 eV and 25%, with differences under 50% off and 85% right in sign). RPBE met it. Trends between faces are barely tested. No measured case had a halogen, a precursor or a large ligand, or was on Mo or a silicide.", "A random 162 steps were searched again on PET-MAD alone, about three times as hard and from another seed. In rev-vdW-DF2 its top was over 0.1 eV lower (about 14% of a typical barrier) in 24, and that much higher in 11. Only 10 of the lower ones were converged saddles that lead to the products, and those were at most 0.5 eV lower.", "As a test of the program alone, VASP made r²SCAN+rVV10 single points on the same structures for 1099 steps of smaller fragments without spin. Its barriers differed from our DFT code's by a mean 0.004 eV (0.6% of their mean size), and by at most 0.03."], "outcome": "The top is a saddle that was converged on DFT's forces, with a negative curvature along its mode. DFT relaxations from its two sides gave the structures before and after it. Those could stop at 0.05 eV/Å, so either may be a shelf and no true minimum.", "top_above_the_reactants_eV": {"rev-vdW-DF2": 0.25, "r²SCAN+rVV10": 0.26, "optB88-vdW": 0.26, "RPBE": 0.29, "range": "0.04 eV, 15% of their mean size (0.01 eV without RPBE)"}, "reaction_energy_eV": {"rev-vdW-DF2": -1.28, "r²SCAN+rVV10": -1.34, "optB88-vdW": -1.31, "RPBE": -1.4, "range": "0.12 eV, 9% of their mean size (0.06 eV without RPBE)", "signs": "agree"}, "rates": {"about": "By transition-state theory, at kT/h over the highest in free energy of the top and the two sides, with no tunnelling, diffusion or count of equivalent paths. Where two fragments meet, a constant is per site, and is to be multiplied by both coverages. The adsorbate's atoms vibrate harmonically on a rigid slab, with imaginary modes and those under 50 cm⁻¹ raised to that, which understates the entropy of what is loosely bound.", "°C": [200, 300, 400], "forward": {"rev-vdW-DF2_zero_point_change_to_the_top_eV": -0.03, "rev-vdW-DF2_prefactor_over_the_top_at_300_°C_per_s": "3.6e+12", "log10_rate_constant_per_s": {"rev-vdW-DF2": [10.2, 10.6, 10.9], "r²SCAN+rVV10": [10.1, 10.5, 10.9], "optB88-vdW": [10.1, 10.6, 10.9], "RPBE": [9.8, 10.3, 10.7], "range": [0.4, 0.3, 0.2], "range_without_RPBE": [0.1, 0.1, 0.0]}}, "backward": {"rev-vdW-DF2_zero_point_change_to_the_top_eV": -0.16, "rev-vdW-DF2_prefactor_over_the_top_at_300_°C_per_s": "3.5e+12", "log10_rate_constant_per_s": {"rev-vdW-DF2": [-2.0, 0.6, 2.4], "r²SCAN+rVV10": [-2.7, -0.1, 1.8], "optB88-vdW": [-2.4, 0.2, 2.1], "RPBE": [-3.7, -0.8, 1.2], "range": [1.7, 1.4, 1.2], "range_without_RPBE": [0.7, 0.7, 0.6]}}}, "in_rev-vdW-DF2": {"apart": {"HI*": "I to 2 Mo", "O*": "O to 2 Mo and 1 Si", "I*": "I to 2 Mo", "OH*": "O to 2 Mo"}, "along_the_path": {"before": {"eV_against_the_top_on_the_structures_mesh": -0.19, "parting_I1–H2_Å": 1.7, "forming_H2–O3_Å": 3.38, "bonded": "I to 2 Mo; O to 2 Mo and 1 Si"}, "top": {"eV_against_the_top_on_the_structures_mesh": 0.0, "parting_I1–H2_Å": 1.77, "forming_H2–O3_Å": 1.73, "bonded": "I to 2 Mo; O to 2 Mo and 1 Si"}, "after": {"eV_against_the_top_on_the_structures_mesh": -1.18, "parting_I1–H2_Å": 3.61, "forming_H2–O3_Å": 0.98, "bonded": "I to 2 Mo; O to 2 Mo and 1 Si"}}, "at_the_top": {"bonds_to_the_slab_Å": {"I1–Mo(s)": [2.9, 2.9], "O3–Si(s)": [1.74], "O3–Mo(s)": [2.22, 2.22]}, "own_bonds_Å": {"I1–H2": 1.77}, "bader_charge_e": -1.24, "bader_charges_e": {"I1": -0.02, "H2": 0.13, "O3": -1.35}, "work_function_eV": {"clean": 4.92, "with_it": 4.34}, "d_band_centre_of_the_bonded_atoms_when_clean_eV": -0.32, "largest_move_of_a_slab_atom_Å": 0.17, "wavenumbers_cm-1": "292i 64 81 122 336 500 624 639 1202", "structure_Å": "I1 0.00 0.00 1.61; H2 1.29 -1.19 1.37; O3 2.22 -2.06 0.20; Mo(s) 0.52 1.37 -0.90; Mo(s) -1.32 -0.62 -0.90; Si(s) 1.35 -1.25 -1.07; Mo(s) 4.10 -1.92 -0.96; Mo(s) 2.21 -3.95 -0.96"}}, "run_times": ["a search for a fragment's poses with the learned potential PET-MAD (56 atoms): 120 s on 16 vCPUs (Intel Xeon).", "a search for a step's saddles with the learned potential PET-MAD (57 atoms): 519 s on 16 vCPUs (Intel Xeon).", "rev-vdW-DF2 search for a saddle and its ends in our DFT code, with the learned potential PET-MAD choosing the steps (57 atoms): 533 s on 16 vCPUs (Intel Xeon).", "rev-vdW-DF2 relaxation of a slab in our DFT code (54 atoms): 20 s on 16 vCPUs (AMD EPYC).", "rev-vdW-DF2 single point on a slab in our DFT code, with a search for lower electronic states, 3 runs (54 to 57 atoms): 14 to 556 s each on 16 vCPUs (AMD EPYC, Intel Xeon).", "r²SCAN+rVV10 single point on a slab in our DFT code, with a search for lower electronic states, 2 runs (54 to 57 atoms): 59 to 105 s each on 16 vCPUs (AMD EPYC, Intel Xeon).", "optB88-vdW single point on a slab in our DFT code, with a search for lower electronic states, 2 runs (54 to 57 atoms): 19 to 106 s each on 16 vCPUs (AMD EPYC, Intel Xeon).", "RPBE single point on a slab in our DFT code, with a search for lower electronic states, 2 runs (54 to 57 atoms): 16 to 84 s each on 16 vCPUs (AMD EPYC, Intel Xeon).", "searches for saddles and their ends with a learned potential, and not DFT (57 atoms): 13 s on one shared H100.", "rev-vdW-DF2 force constants of an adsorbate by finite differences in our DFT code (57 atoms): 537 s on 16 vCPUs (Intel Xeon)."]}